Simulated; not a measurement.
{"formula": "VFe5Rh6", "space_group": "P2/m", "property": "magnetic ground state among collinear orders", "method": {"name": "r²SCAN", "program": "dft", "known_error": "On metals of V to Ni other than oxides and halides in our tests, it told rightly whether a magnet has a net moment or is an antiferromagnet in 82 of 96, made strong magnets' net moments 14% too large on average, and gave moments to 13 of 22 that have no magnetic order. Its competing phases and elements may have used any of our builds. Put on one zero, their energies agreed within 0.13 meV per atom in nine of ten, but about one magnetic run in fifty ended in another state."}, "notes": ["The moments are spins alone, and a site's is that within a sphere whose radius is about 0.4 of its atom's shortest bond.", "A label such as Fe1 counts that element's sites, in the structure's order.", "Moments that are too large can reverse the polarisation's sign, as they do in iron.", "r²SCAN puts the magnetic metals Cr, Fe and Co too low in energy beside many of their compounds, so one that has been made can seem unstable, most of all where that element is among its competing phases.", "In our tests r²SCAN made most magnetic metals' net moments too large, a few by over half. A weak moment can be several times too large, and even a large one may not be real."], "caution": "Some of these results are doubtful; see the notes after them.", "structure": {"cell": {"a": 4.309, "b": 5.837, "c": 6.609, "beta": 103.88}, "sites": [["V", "1a", 0, 0, 0], ["Fe", "1b", 0, 0.5, 0], ["Fe", "2m", 0.3076, 0, 0.6752], ["Fe", "2n", 0.3081, 0.5, 0.6703], ["Rh", "2j", 0.5, 0.2533, 0], ["Rh", "4o", 0.196, 0.2499, 0.3414]], "relaxed_in": "r²SCAN", "starting_structure": "a calculated one from the Alexandria database"}, "values": {"magnetic_order": "ferrimagnetic", "kind_of_order_is_decided_in_this_method": true, "net_moment_μB_per_formula_unit": 19.68, "magnetisation_T": 1.42, "site_moments_μB": {"V": -1.63, "Fe1": 3.33, "Fe2": 3.38, "Fe3": 3.42, "Rh1": 0.81, "Rh2": 0.91}, "spin_polarisation_at_fermi_level_percent": -63, "list_of_orders": [{"order": "the ground state's order (spins opposed in all of the Fe2–V pairs at 2.77 Å, none of the Fe1–Fe3 pairs at 2.80 Å, all of the Fe1–V pairs at 2.91 Å and none of the Fe3–Fe3 pairs at 3.05 Å)", "energy_meV_per_magnetic_atom": 0}, {"order": "spins opposed in all of the Fe2–V pairs at 2.77 Å, all of the Fe1–Fe3 pairs at 2.80 Å, all of the Fe1–V pairs at 2.91 Å and all of the Fe3–Fe3 pairs at 3.05 Å (1.0 μB on V)", "energy_meV_per_magnetic_atom": 56}, {"order": "spins opposed in all of the Fe2–V pairs at 2.77 Å, all of the Fe1–Fe3 pairs at 2.80 Å, none of the Fe1–V pairs at 2.91 Å and none of the Fe3–Fe3 pairs at 3.05 Å (1.2 μB on V)", "energy_meV_per_magnetic_atom": 69}]}, "ground_state": {"method": "r²SCAN", "program": "dft", "energy_above_hull_meV_per_atom": 46}, "notes_on_the_results": {"notes": ["By their coarse meshes of k-points, the list's energies can be several meV off.", "The polarisation is averaged over about 0.1 eV, and is negative since it favours the minority spin.", "Spins are opposed in all of the Fe2–V pairs at 2.78 Å and in none of the Fe1–Fe3 pairs at 2.81 Å.", "This is the lowest state found from 52 collinear starts. The list's distances and energies, per V or Fe atom, are from rougher runs with fewer k-points, on the structure relaxed from parallel spins. Some spins of a parallel start turned over by themselves, so there is no relaxed parallel state to compare with. The list leaves out further states, from +73 up.", "The ground state leaves out spin–orbit coupling, which is strong on Rh, and can change or remove the moments, and with them the order and any gap."]}}